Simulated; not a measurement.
{"formula": "Mg5Se4S", "space_group": "Immm", "property": "point defect", "of": {"defect": "F on S's site"}, "method": {"name": "DD-RSH-CAM supercell at one k-point, with the atoms held where r²SCAN left them after a search in PBEsol, and corrected for its size", "program": "VASP 6.6.1, with our DFT code for the band gap and the permittivities, and pydefect 0.10.1 for the correction", "known_error": "Seventeen donors' levels were 0.19 eV from measured ones on average, but the six deeper than 0.1 eV were 0.4 off and the worst 1.7."}, "notes": ["Charges from +1 to −1 were calculated, in a supercell of 60 atoms whose images lie 11.5 Å apart. There, at one mean-value k-point, away from Γ, VASP relaxed twelve defect structures with PBEsol, and then, with r²SCAN, the best at each charge that the defect held. A relaxation stops, often at its first step in the second functional, once it is predicted to gain under 4 meV more in the first or 8 meV in the second, and that gain is counted. One that runs out of steps may have up to 50 meV left. The size correction (after Kumagai and Oba) uses a static permittivity of 16.7 to 18.6 by axis.", "Only the nearest neighbours are listed, so longer bonds may be left out.", "The remaining notes are on the crystal's structure and ground state.", "The gap in r²SCAN is typically 20 to 30% too narrow, by our tests."], "caution": "Some of these results are doubtful; see the notes after them.", "values": {"host_band_gap_eV": 3.15, "stable_charges": [1, 0], "further_charges_may_be_stable": true, "transition_levels": [{"charges": "+1/0", "above_valence_band_eV": null, "below_conduction_band_eV": null}]}, "structure": {"cell": {"a": 3.83, "b": 5.422, "c": 19.167}, "sites": [["Mg", "2a", 0, 0, 0], ["Mg", "4i", 0, 0, 0.2016], ["Mg", "4i", 0, 0, 0.4055], ["Se", "4j", 0.5, 0, 0.0991], ["Se", "4j", 0.5, 0, 0.302], ["S", "2d", 0.5, 0, 0.5]], "relaxed_in": "r²SCAN", "starting_structure": "a calculated one from the Alexandria database"}, "ground_state": {"method": "r²SCAN", "program": "our DFT code", "energy_above_hull_meV_per_atom": 17, "magnetic_order": "none"}, "notes_on_the_results": {"notes": ["VASP then ran DD-RSH-CAM on three of the defect's structures and on the perfect cell, with the atoms held. Those are the states that were stable in r²SCAN or might become so, and the hybrid hasn't tested any other charge. The valence-band top is the perfect cell's highest level, moved by r²SCAN's step from its k-point to the true top, and the gap of 3.1 eV is DD-RSH-CAM's by our DFT code. DD-RSH-CAM's share of exact exchange falls from 100% at short range to 18% at long range, which is the inverse of the crystal's electronic permittivity, and is half way between at 0.4 Å.", "As the Fermi level rises through the gap, the defect's charge goes from +1 to 0. (+1/0) isn't settled: at a charge of 0, the search for a trapped electron found only one that has at most a quarter of its orbital on any one atom, and whose depth this method can't give. Whatever that state's energy, the charges +1 and −1 cross 3.15 eV above the valence-band top and 0.00 eV below the conduction-band bottom, so the donor level is at least that deep. It isn't known whether the defect can turn negative.", "Counting from the valence-band top, the study from r²SCAN's energies, in HSE06's gap of 2.7 eV, has (+1/0) not settled.", "At a charge of +1, it has 3 Mg at 2.06 to 2.51 Å, where S had 6 Mg at 2.64 to 2.71 Å (of which 3 Mg are now 3.43 to 3.53 Å away), and lies 0.8 Å off the site.", "These further numbers aren't settled. By DD-RSH-CAM's own states, at +1, 0 and −1, (+1/0) lies 0.03 eV inside the conduction band."]}, "run_times": {"this_property": ["Our DFT code, r²SCAN DFPT permittivity and Born charges with their ground state (10 atoms, 80 k-points, further k-points of its own for the field's response): 18 s on 16 vCPUs (AMD EPYC).", "Our DFT code, RPA@r²SCAN dielectric matrix at one q-point with its ground state (10 atoms, 9 k-points, 830 empty bands, 150 eV screening cutoff): 24 s on 16 vCPUs (AMD EPYC).", "Our DFT code, DD-RSH-CAM single point (10 atoms, 64 k-points): 58 s on 16 vCPUs (AMD EPYC).", "Our DFT code, DD-RSH-CAM's screened stand-in single point with band energies (10 atoms, 64 k-points, bands at 1 k-point): 81 s on 16 vCPUs (AMD EPYC).", "Our DFT code, r²SCAN single point (10 atoms, 48 k-points): 8 s on 4 vCPUs (AMD EPYC).", "Our DFT code, HSE06 single point with band energies (10 atoms, 64 k-points, bands at 1 k-point): 61 s on 16 vCPUs (AMD EPYC).", "Our DFT code, r²SCAN single point with band energies (10 atoms, 144 k-points, bands at 4 k-points): 11 s on 4 vCPUs (AMD EPYC).", "Our DFT code, r²SCAN DFPT Γ-point phonons, permittivity and Born charges with their ground state (10 atoms, 80 k-points, further k-points of its own for the field's response): 34 s on 16 vCPUs (AMD EPYC).", "pydefect, finite-size charge corrections, 15 runs: 2 to 3 s each on 4 vCPUs, summing to 37 s.", "Its runs, timed or not, include those on the perfect crystal, and the semilocal search for the defect's structures."]}}